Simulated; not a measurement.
{"formula": "SiPN3", "space_group": "Cc", "property": "band gap under pressure", "method": {"name": "r²SCAN, from cells of slightly less and more volume with the shape and atoms relaxed, at 0 K", "program": "dft", "known_error": "In our tests of r²SCAN on nine mostly stiff crystals without moments, the gap's dE/d ln V was on average 1.0 eV from the measured one and its dE/dP 7 meV per GPa, though a soft crystal's error per GPa can be many times that."}, "notes": ["The remaining notes are on the crystal's structure and ground state.", "The gap in r²SCAN is typically 20 to 30% too narrow, by our tests."], "caution": "Some of these results are doubtful; see the notes after them.", "structure": {"cell": {"a": 5.249, "b": 9.133, "c": 9.361, "beta": 90.18}, "sites": [["Si", "4a", 0, 0.1593, 0], ["Si", "4a", 0.1761, 0.3388, 0.2485], ["P", "4a", 0.0059, 0.1713, 0.4949], ["P", "4a", 0.1845, 0.331, 0.7462], ["N", "4a", 0.0749, 0.011, 0.4651], ["N", "4a", 0.1056, 0.4897, 0.7161], ["N", "4a", 0.2097, 0.2894, 0.4254], ["N", "4a", 0.222, 0.279, 0.919], ["N", "4a", 0.4612, 0.2844, 0.6749], ["N", "4a", 0.4698, 0.2848, 0.1693]], "relaxed_in": "r²SCAN", "starting_structure": "a calculated one from the Alexandria database"}, "values": {"gap_slope_with_pressure_meV_per_GPa": 59.7, "gap_slope_with_log_volume_eV": -8.59, "least_direct_gap_slope_with_log_volume_eV": null, "hydrostatic_bulk_modulus_GPa": 144}, "ground_state": {"method": "r²SCAN", "program": "dft", "energy_above_hull_meV_per_atom": 17, "band_gap_eV": 4.49, "magnetic_order": "none"}, "notes_on_the_results": {"notes": ["With 2% less and more volume (steps of 0.02 in ln V), and the shape and atoms relaxed, the pressure changes by +2.87 and −2.89 GPa, which is a bulk modulus of 144 GPa. Each 1% of volume changes a by 0.46%, b by 0.22% and c by 0.32%, and the angles too.", "The r²SCAN gap changes by +169 meV when squeezed and by −174 meV when stretched, so dE/d ln V is −8.59 eV and dE/dP is 59.7 meV per GPa.", "The least direct gap changes by +139 meV when squeezed and by −224 meV when stretched. Those make no single slope. The squeezed side alone gives a dE/d ln V of −6.96 eV and the stretched side −11.20, and neither counts as a result.", "The remaining notes are on the crystal's structure and ground state.", "Another structure of this formula, one from the Materials Project in space group P2_1, lies 8 meV per atom below the crystal."]}, "run_times": {"this_property": ["r²SCAN relaxation in a fixed cell, 7 runs (20 atoms, 160 k-points): from 13 s (2 steps) to 42 s (5 steps) on 16 vCPUs, summing to 2.4 min.", "r²SCAN single point with band energies, 3 runs (20 atoms, 48 k-points): from 7 s (bands at 62 k-points) to 13 s (bands at 46 k-points) on 16 vCPUs (Intel Xeon), summing to 28 s.", "Together these used 45 vCPU-minutes."]}}